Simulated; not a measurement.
{"formula": "VTe", "space_group": "P4/nmm", "property": "infrared spectrum", "method": {"name": "r²SCAN+U+rVV10 (U = 1 eV on V), from the harmonic vibrations at Γ and the Born charges, with those charges from Berry phases, and with the electronic permittivity in PBEsol+U (U = 2.4 eV on V)", "program": "our DFT code", "known_error": "In our tests of r²SCAN on 200 measured infrared and Raman lines of 41 crystals, half of the frequencies were within 1.6% and nine in ten within 7%, soft ones worst, but no intensity was compared with a measurement; none of those tests was on a magnet or was in r²SCAN+U+rVV10."}, "notes": ["By symmetry, the optical modes are 2A2, seen in Raman spectra alone; and 2A1 + 3B1 + 2B2, seen in both Raman and infrared spectra.", "Only a few kinds of bond are examined in naming a mode's motion, so it may also stretch others.", "The magnetic order has less symmetry than the atoms, and the modes are averaged over its domains, so any splitting that it causes is left out.", "The lines are at their harmonic, transverse frequencies. Stability away from Γ wasn't calculated. Intensities are areas, averaged over directions and for a mole of the formula as it's written. A relative one has the largest as 100, and is null where symmetry forbids the line. Brackets give the direction of the field that is absorbed. Only the main shares of the kinetic energy are given.", "The values leave out spin–orbit coupling.", "The remaining notes are on the crystal's structure and ground state.", "r²SCAN+rVV10 can choose the wrong magnetic order, or give one to a crystal that really has none."], "caution": "The crystal's structure or ground state is in some doubt; see the notes after the results.", "values": {"infrared_active_lines": 7, "strongest_line_cm-1": 199, "its_intensity_km_per_mol": 31.2, "total_intensity_km_per_mol": 59.2, "highest_polar_longitudinal_frequency_cm-1": 260, "lines": [{"frequency_cm-1": 79, "symmetry": "B1 (∥ a)", "relative_intensity": 0, "raman_active": true, "kinetic_energy": "Te 88%"}, {"frequency_cm-1": 83, "symmetry": "A2", "relative_intensity": null, "raman_active": true, "kinetic_energy": "Te 91%"}, {"frequency_cm-1": 134, "symmetry": "A1 (∥ c)", "relative_intensity": 0, "raman_active": true, "kinetic_energy": "Te 99%"}, {"frequency_cm-1": 199, "symmetry": "A1 (∥ c)", "relative_intensity": 8, "raman_active": true, "kinetic_energy": "V 70%, Te 30%", "motion": "stretches V–Te"}, {"frequency_cm-1": 199, "symmetry": "B2 (∥ b)", "relative_intensity": 100, "raman_active": true, "kinetic_energy": "V 77%, Te 23%", "motion": "stretches V–Te"}, {"frequency_cm-1": 208, "symmetry": "B2 (∥ b)", "relative_intensity": 63, "raman_active": true, "kinetic_energy": "V 95%", "motion": "stretches V–Te"}, {"frequency_cm-1": 226, "symmetry": "B1 (∥ a)", "relative_intensity": 3, "raman_active": true, "kinetic_energy": "V 87%", "motion": "stretches V–Te"}, {"frequency_cm-1": 258, "symmetry": "A2", "relative_intensity": null, "raman_active": true, "kinetic_energy": "V 91%", "motion": "stretches V–Te"}, {"frequency_cm-1": 259, "symmetry": "B1 (∥ a)", "relative_intensity": 15, "raman_active": true, "kinetic_energy": "V 72%, Te 28%", "motion": "stretches V–Te"}]}, "structure": {"origin_choice": 2, "cell": {"a": 3.893, "c": 6.714}, "sites": [["V", "2a", 0.75, 0.25, 0], ["Te", "2c", 0.25, 0.25, 0.2773]], "relaxed_in": "r²SCAN+rVV10", "starting_structure": "a calculated one from the Alexandria database"}, "ground_state": {"method": "r²SCAN+rVV10", "program": "our DFT code", "energy_above_hull_meV_per_atom": 307, "magnetic_order": "antiferromagnetic"}, "repeats": [{"of": "the infrared spectrum", "report": ["Where the record gives no value, any figure that this repeat has for it isn't a value either.", "The force constants were calculated again, by displacements in VASP with r²SCAN+U+rVV10, on the first calculation's structure, with no atom relaxed again. The highest mode lies at 257 cm⁻¹. The line at 199 cm⁻¹ moves to 199. The strengths weren't repeated, so the choice of the strongest line is the first calculation's. In r²SCAN+U+rVV10 the least direct gap is only 0.68 eV, and under 1 eV VASP's response needs more k-points than we give it time for.", "A value that rests on strengths which weren't repeated (here the strength of the strongest infrared line; the strength per volume of all the infrared lines; the share of the strongest infrared line in the strength of all) isn't checked by this."]}], "notes_on_the_results": {"notes": ["In r²SCAN+rVV10 the gap is under 0.3 eV, so the crystal was relaxed again in r²SCAN+U+rVV10, with a U of 1 eV on V. These results are for that crystal, and the structure that is given is the one from which it began. The new cell is 12.6% larger, with the space group Aem2, and its gap on the k-mesh is 0.61 eV. Any axes, sites and symmetries in these results are that group's. HSE06 gave no electronic permittivity. The response to a field didn't converge with the k-points of our usual mesh, and no finer one was run. So PBEsol stood in for HSE06, with a U of 2.4 eV on V. In our tests PBEsol+U's value was 8 to 34% above HSE06's in seven magnets, and 81% in one with a narrow gap, so it doesn't compare well with another crystal's in HSE06.", "The Born charges, as means over directions and each element's atoms, are 0.67 for V and −0.67 for Te. A line's dipole needn't follow from the mean Born charges, since their principal values run from 0.27 to 1.44 for V and from −1.34 to −0.11 for Te.", "In r²SCAN+U+rVV10 the crystal relaxed again into space group Aem2, with a volume 13% larger than the given structure's. So the given structure's own values may differ.", "The remaining notes are on the crystal's structure and ground state.", "The crystal's relaxation began in space group Pmmn with 4 atoms in the primitive cell, and ended within 0.03 Å of the higher symmetry of space group P4/nmm.", "The crystal lies 307 meV per atom above another structure of this formula, in space group P6_3/mmc.", "In its magnetic order, a distortion strains the crystal by up to 0.7%, which is averaged out in the structure that is given.", "Calculated moments can open a gap as narrow as this crystal's in one that is really a metal, as r²SCAN's do in TaSe₂, though a real gap may also be wider."]}, "run_times": {"this_property": ["Our DFT code, r²SCAN+U+rVV10 single point, 6 runs (8 atoms, spin-polarised): from 11 s (36 k-points, light settings) to 26 s (45 k-points) on 4 vCPUs (AMD EPYC), summing to 96 s.", "Our DFT code, r²SCAN+U+rVV10 single point (8 atoms, 256 k-points, spin-polarised): 20 s on 16 vCPUs (AMD EPYC).", "Our DFT code, r²SCAN+U+rVV10 search for the lowest filling of the orbitals, 2 runs (8 atoms, 16 k-points, spin-polarised, light settings): 15 to 17 s each on 4 vCPUs (AMD EPYC).", "Our DFT code, r²SCAN+U+rVV10 relaxation, 4 runs (8 atoms, spin-polarised): from 17 s (90 k-points, 7 steps) to 31 s (90 k-points, 9 steps) on 16 vCPUs (AMD EPYC), summing to 1.7 min.", "Our DFT code, r²SCAN+U+rVV10 single point with band energies, 2 runs (8 atoms, 180 k-points, spin-polarised): 17 s (bands at 10 k-points) and 42 s (bands at 181 k-points) on 16 vCPUs (AMD EPYC).", "Our DFT code, r²SCAN+U+rVV10 finite-difference Γ-point phonons with their ground state (8 atoms, 168 k-points, spin-polarised): 25 min on 16 vCPUs (AMD EPYC).", "Our DFT code, r²SCAN+U+rVV10 single point with Berry-phase polarisation, 13 runs (8 atoms, 7×7×7 k-mesh, spin-polarised): 2.3 to 4.5 min each on 16 vCPUs (AMD EPYC), summing to 51 min.", "Our DFT code, HSE06 single point (8 atoms, 32 k-points, spin-polarised): 20 min on 16 vCPUs (AMD EPYC).", "Our DFT code, HSE06 DFPT permittivity and Born charges with their ground state (8 atoms, 32 k-points, spin-polarised): 2.4 h on 32 vCPUs (AMD EPYC).", "Our DFT code, PBEsol+U single point, 11 runs (8 atoms, spin-polarised): from 10 s (36 k-points, light settings) to 30 s (168 k-points) on 4 vCPUs (AMD EPYC), summing to 3.2 min.", "Our DFT code, PBEsol+U search for the lowest filling of the orbitals, 2 runs (8 atoms, 16 k-points, spin-polarised, light settings): 11 to 20 s each on 4 vCPUs (AMD EPYC).", "Our DFT code, PBEsol+U single point with band energies (8 atoms, 168 k-points, bands at 181 k-points, spin-polarised): 31 s on 16 vCPUs (AMD EPYC).", "Our DFT code, PBEsol+U single point with band energies (8 atoms, 168 k-points, bands at 14 k-points, spin-polarised): 33 s on 4 vCPUs (AMD EPYC).", "Our DFT code, PBEsol+U DFPT permittivity and Born charges with their ground state (8 atoms, 168 k-points, 384-point k-mesh for the field's response in a reduced basis, 960-point k-mesh for the sum of the electric susceptibility, spin-polarised): 6.3 min on 16 vCPUs (AMD EPYC).", "Together these used 104 vCPU-hours."]}}